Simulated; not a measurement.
{"formula": "Fe2AlSi", "space_group": "Pm-3m", "property": "magnetocrystalline anisotropy and orbital moments", "method": {"name": "r²SCAN with spin–orbit coupling, by second variation with a local stand-in for r²SCAN's exchange–correlation kernel in the spins' response", "program": "dft", "known_error": "We haven't tested its orbital moments against measurements."}, "notes": ["Orbital moments are means over a site's atoms, within atomic spheres, in second variation, and positive where parallel to the atom's spin.", "The finest k-mesh has 256 points, with 102 empty bands and a smearing of 0.1 eV.", "The remaining notes are on the crystal's structure and ground state.", "r²SCAN puts the magnetic metals Cr, Fe and Co too low in energy beside many of their compounds, so one that has been made can seem unstable, most of all where that element is among its competing phases."], "caution": "The crystal's structure or ground state is in some doubt; see the notes after the results.", "values": {"anisotropy_constant_MJ_per_m3": null, "spin_magnetisation_T": 0.11, "orbital_moments_μB": {"spins along a": {"Fe": 0.014}}}, "structure": {"cell": {"a": 5.561}, "sites": [["Fe", "8g", 0.2579, 0.2579, 0.2579], ["Al", "1a", 0, 0, 0], ["Al", "3d", 0.5, 0, 0], ["Si", "1b", 0.5, 0.5, 0.5], ["Si", "3c", 0, 0.5, 0.5]], "relaxed_in": "r²SCAN", "starting_structure": "a calculated one from the Open Quantum Materials Database"}, "ground_state": {"method": "r²SCAN", "program": "dft", "energy_above_hull_meV_per_atom": 29, "magnetic_order": "ferromagnetic", "kind_of_order_is_decided_in_this_method": false}, "notes_on_the_results": {"notes": ["Spin–orbit coupling is added to the collinear state by second variation. In r²SCAN the spin moments within atomic spheres are Fe 0.23 μB.", "The crystal and its order are cubic, so to second order in the coupling no direction is favoured. The fourth-order constant that is left isn't calculated. In a metal it is usually some hundredths of a MJ/m³, but can be much more where an atom has a large orbital moment.", "The remaining notes are on the crystal's structure and ground state.", "The magnetic order is undecided, since the lowest states are too close to rank with confidence. DFT often gives a metal weak moments that the real one lacks, so this one's may not be real."]}, "run_times": {"this_property": ["r²SCAN single point with force-theorem magnetic anisotropy (16 atoms, 256 k-points, spin-polarised): 58 s on 4 vCPUs (AMD EPYC)."]}}